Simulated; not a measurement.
{"formula": "Hf4Rh3Zn", "space_group": "I4/mmm", "property": "plasma frequency and Fermi velocity", "method": {"name": "r²SCAN", "program": "The DFT code and BoltzTraP2 26.3.1", "known_error": "In our tests on 28 metals, its plasma frequencies missed the measured ones by 13% in the median and were mostly too high, most of all in the magnets Fe and FeSn, at 1.7 and 2.6 times the measured."}, "notes": ["BoltzTraP2 interpolated the bands from 851 irreducible k-points. The sums over the Fermi surface are at 300 K, without spin–orbit coupling. The plasma frequency is Drude's, unscreened. All electrons are taken to have one mean free path λ, which isn't calculated. Correlations that make electrons heavier are left out."], "values": {"plasma_frequency_eV": 3.85, "rms_fermi_velocity_1e5_m_per_s": 4.24, "resistivity_times_mean_free_path_1e-16_ohm_m2": 15.0, "lowest_plasma_frequency_eV": 3.61, "highest_plasma_frequency_eV": 4.29, "resistivity_times_mean_free_path_along_best_axis_1e-16_ohm_m2": 11.7, "resistivity_times_mean_free_path_along_worst_axis_1e-16_ohm_m2": 17.4}, "structure": {"cell": {"a": 4.641, "c": 13.076}, "sites": [["Hf", "8g", 0, 0.5, 0.1258], ["Rh", "2a", 0, 0, 0], ["Rh", "4e", 0, 0, 0.27], ["Zn", "2b", 0, 0, 0.5]], "relaxed_in": "r²SCAN", "starting_structure": "a calculated one from the Alexandria database"}, "ground_state": {"method": "r²SCAN", "program": "dft", "energy_above_hull_meV_per_atom": 69, "magnetic_order": "none"}, "notes_on_the_results": {"notes": ["The plasma frequency is 3.61 eV in the ab plane and 4.29 along c, with a root mean square of 3.85. On their own k-mesh, these sums have 0.56 states per eV and atom at the Fermi level.", "The resistivity times λ is 17.4 × 10⁻¹⁶ Ω m² in the ab plane and 11.7 along c, with a harmonic mean of 15.0."]}, "run_times": {"this_property": ["r²SCAN single point with band energies, 2 runs (8 atoms, 288 k-points): 21 s (bands at 60 k-points) and 32 s (bands at 153 k-points) on 4 vCPUs (Intel Xeon).", "r²SCAN single point with band energies, 5 runs (8 atoms, 288 k-points): from 9 s (bands at 338 k-points) to 27 s (bands at 320 k-points) on 16 vCPUs, summing to 79 s.", "BoltzTraP2, band interpolation and Boltzmann transport, 4 runs (8 atoms, 6 bands): from 5 s (60 irreducible k-points) to 9 s (851 irreducible k-points) on 4 vCPUs (AMD EPYC), summing to 27 s.", "Together these used 26 vCPU-minutes."]}}